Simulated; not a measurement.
{"formula": "BaAuScTe3", "space_group": "P2_1/m", "property": "surface energy and band edges", "of": {"face": "(0 0 1)", "termination": "Te, with Te at 0.16 Å and Sc at 0.28 Å beneath it as cut"}, "method": {"name": "r²SCAN+rVV10 on a slab, with HSE06 for the band edges that are marked so", "program": "dft", "known_error": "In our tests on ten faces, ionisation energies were on average 0.4 eV off in HSE06 and 0.8 in r²SCAN, and up to 1.1 and 1.7 too low (MgO), and seven faces' affinities 0.3 and 0.4 eV off on average, and up to 0.9 and 1.2; the surface energy is untested."}, "notes": ["The cut breaks 5.3 Ba–Te (3.84 Å) and 5.3 Sc–Te (2.95 Å) bonds per nm², for the two new faces together.", "The slab is bare and stoichiometric. A learned potential (PET-OMat) chose its cut and starting positions, from which r²SCAN+rVV10 relaxed it, with its middle held. A reconstruction may have been missed.", "The remaining notes are on the crystal's structure and ground state.", "The ground state's two gaps alone don't show whether spin–orbit coupling has inverted the bands.", "Without spin–orbit coupling, a narrow gap in r²SCAN+rVV10 of a compound of Sb, Te, Hg or Tl can be too wide as well as too narrow.", "With spin–orbit coupling a gap in r²SCAN+rVV10 is usually too narrow, unless the bands are inverted, so it needn't be nearer the real one than the gap without."], "caution": "Some of these results are doubtful; see the notes after them.", "values": {"surface_energy_J_per_m2": 0.42, "ionisation_energy_eV": 4.78, "electron_affinity_eV": 4.48, "ionisation_energy_hse06_eV": 4.95, "electron_affinity_hse06_eV": 4.26, "gap_at_face_eV": 0.31, "tensile_surface_stress_averaged_over_directions_N_per_m": 1.0, "outer_atoms_move_out_from_slab_middle_A": {"Te": 0.07}}, "structure": {"cell": {"a": 8.697, "b": 4.363, "c": 10.063, "beta": 105.86}, "sites": [["Ba", "2e", 0.2103, 0.25, 0.267], ["Au", "2e", 0.0779, 0.25, 0.5899], ["Sc", "2e", 0.6809, 0.25, 0.1584], ["Te", "2e", 0.1013, 0.25, 0.8709], ["Te", "2e", 0.5528, 0.25, 0.8548], ["Te", "2e", 0.7305, 0.25, 0.4548]], "relaxed_in": "r²SCAN+rVV10", "starting_structure": "a calculated one from the Alexandria database", "slab": {"atoms": 36, "thickness_A": 29.0, "surface_cell": {"a": 4.36, "b": 8.7, "gamma": 90.0}}}, "ground_state": {"method": "r²SCAN+rVV10", "program": "dft", "energy_above_hull_meV_per_atom": 18, "magnetic_order": "none"}, "notes_on_the_results": {"notes": ["The values leave out spin–orbit coupling, which takes the crystal's gap from 0.31 to 0.20 eV, and can move both band edges. If it inverts the bands, the real face may have states that cross the gap."]}, "run_times": {"this_property": ["The learned potential PET-OMat, first guess at the structure, which DFT may not use (12 atoms): 10 s on 4 vCPUs (AMD EPYC).", "The learned potential PET-OMat, screening and relaxations of candidate slabs, 3 runs (at most 128 atoms): from 37 s (1 face) to 3.1 min (13 faces) on 16 vCPUs, summing to 4.9 min.", "r²SCAN+rVV10 relaxation in a fixed cell, 6 runs (cell with vacuum): from 39 s (24 atoms, 18 k-points, 6 steps) to 88 s (36 atoms, 12 k-points, 7 steps) on 16 vCPUs (Intel Xeon), summing to 6.5 min.", "r²SCAN+rVV10 single point, 9 runs: from 11 s (12 atoms, 105 k-points) to 61 s (36 atoms, 21 k-points, cell with vacuum) on 16 vCPUs, summing to 4.3 min.", "r²SCAN+rVV10 single point, 3 runs (24 atoms, 8 k-points, cell with vacuum): 38 to 52 s each on 4 vCPUs (Intel Xeon), summing to 2.3 min.", "r²SCAN+rVV10 single point with band energies, 3 runs (36 atoms, cell with vacuum): from 59 s (21 k-points, bands at 21 k-points) to 3.1 min (28 k-points, bands at 26 k-points) on 16 vCPUs (Intel Xeon), summing to 5.5 min.", "r²SCAN+rVV10 single point with band energies, 2 runs (12 atoms, 48 k-points, bands at 1 k-point): 11 s each on 4 vCPUs (Intel Xeon).", "HSE06 single point, 4 runs: from 45 s (12 atoms, 48 k-points) to 2.7 min (24 atoms, 8 k-points, cell with vacuum) on 16 vCPUs (Intel Xeon), summing to 7.3 min.", "Together these used 7.8 vCPU-hours.", "These runs were for 3 cuts of its faces together."]}}